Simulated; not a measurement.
{"formula": "Nb2RhIr5", "space_group": "Pbam", "property": "orbital make-up of the electronic states", "method": {"name": "r²SCAN, with Löwdin's projections of the states", "program": "our DFT code", "known_error": "In our tests on 61 crystals, our DFT code and VASP agreed within 0.05 eV on a centre and 1 point on a share nine times in ten, but another choice of orbitals often changes a share by 10 to 60% of itself, and typically moves a centre by 0.1 eV, or by 0.3 for an early metal's d and 0.7 for a metal's p."}, "notes": ["Our DFT code projects the states on free atoms' orbitals, made orthogonal by Löwdin's method, and our own script averages over energy, so counts and shares are approximate.", "A shell's centre is the mean energy of the middle 80% of its filled states, over all its element's atoms, and its marks are the means around their 10% and 90% points. Its count includes its share of the bonds, so a formally empty shell has one too.", "Energies are from the Fermi level, and states are counted down to −12 eV, or −17 for Nb 4d. A shell may have gaps between its marks, so its centre is a mean and needn't be a level. Weight in a distant band can pull a mark far out, and the centre too.", "Densities of states are of both spins, and are converged to about 5%, except beside narrow peaks and in dips. Those at the Fermi level are averaged over about 0.1 eV, so beside a steep edge they take in its tail.", "The rest of the states lies in shells that aren't named, such as most elements' outer s, or in no orbital, as between the atoms. Most metals' empty p shells aren't projected on, so their neighbours' counts and shares take in part of that weight.", "These states are calculated without spin–orbit coupling, which would split Ir 5d."], "structure": {"cell": {"a": 5.502, "b": 11.01, "c": 3.899}, "sites": [["Nb", "4g", 0.2499, 0.1247, 0], ["Rh", "2b", 0, 0, 0.5], ["Ir", "2d", 0, 0.5, 0.5], ["Ir", "4g", 0.2502, 0.3748, 0], ["Ir", "4h", 0.0007, 0.749, 0.5]], "relaxed_in": "r²SCAN", "starting_structure": "a calculated one from the Alexandria database"}, "values": {"filled_shells": {"Nb 4d": {"electrons_per_atom": 4.1, "centre_eV": -3.72, "lower_mark_eV": -6.4, "upper_mark_eV": -1.1}, "Rh 4d": {"electrons_per_atom": 8.2, "centre_eV": -3.24, "lower_mark_eV": -5.8, "upper_mark_eV": -1.1}, "Ir 5d": {"electrons_per_atom": 7.8, "centre_eV": -3.59, "lower_mark_eV": -6.1, "upper_mark_eV": -1.1}}, "states_at_the_fermi_level_per_eV_per_atom": 0.33, "mean_states_per_eV_per_atom_in_ranges_from_the_fermi_level": {"−1.5 to 0 eV": 0.79, "−0.3 to 0 eV": 0.39, "0 to 0.3 eV": 0.33, "0 to 1.5 eV": 0.69}, "shares_at_the_fermi_level_percent": {"Ir 5d": 61, "Nb 4d": 14, "Rh 4d": 13, "the rest": 12}, "states_at_the_fermi_level_per_eV_per_atom_of_its_element": {"Nb 4d": 0.18, "Rh 4d": 0.34, "Ir 5d": 0.32}}, "ground_state": {"method": "r²SCAN", "program": "our DFT code", "energy_above_hull_meV_per_atom": 6, "magnetic_order": "none"}, "notes_on_the_results": {"notes": ["Within 1.5 eV of the Fermi level the density of states, per eV and atom and averaged over about 0.1 eV, is highest (1.38) at the upper end of that range. Within 1.5 eV of the Fermi level it is lowest (0.30) at +0.05 eV."]}, "run_times": {"this_property": ["Our DFT code, r²SCAN single point with density of states (16 atoms, 252 k-points, 1,224-point k-mesh for the density of states): 74 s on 16 vCPUs (Intel Xeon)."]}}